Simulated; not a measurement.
{"formula": "Cs2Ac2USe6", "space_group": "C2/m", "property": "magnetic ground state among collinear orders", "method": {"name": "r²SCAN+rVV10", "program": "dft", "known_error": "On compounds of Ce, Yb and the actinides in our tests, it told rightly whether a magnet has a net moment or is an antiferromagnet in 29 of 41, and gave moments to 30 of 43 that have no magnetic order."}, "notes": ["The moments are spins alone, and a site's is that within a sphere whose radius is about 0.4 of its atom's shortest bond.", "The values with spin–orbit coupling rest on a further run, with no atom moved and the spins started along c. All the others leave it out. A small change in an actinide's spin doesn't show that the coupling matters little.", "A partly filled 5f shell has several states in r²SCAN, and a calculation can end in one that is up to 0.1 eV per atom above the lowest, with another gap and another ranking of the magnetic orders.", "The moments on uranium are the spins alone, without the orbital moment, which opposes the spin and is usually as large or larger. The real moments on uranium, and their order, may be quite different, or they may vanish.", "r²SCAN puts the filled 5f levels of uranium too high and the empty ones too low, so the real gap may be much wider than r²SCAN's."], "caution": "Some of these results are doubtful; see the notes after them.", "structure": {"cell": {"a": 7.74, "b": 13.252, "c": 8.837, "beta": 107.23}, "sites": [["Cs", "4g", 0, 0.1718, 0], ["Ac", "4h", 0, 0.3339, 0.5], ["U", "2c", 0, 0, 0.5], ["Se", "4i", 0.2408, 0, 0.3102], ["Se", "8j", 0.2201, 0.1557, 0.6905]], "relaxed_in": "r²SCAN+rVV10", "starting_structure": "a calculated one from the Alexandria database"}, "values": {"magnetic_order": "ferromagnetic", "kind_of_order_is_decided_in_this_method": false, "net_moment_μB_per_formula_unit": 2.0, "magnetisation_T": 0.054, "site_moments_μB": {"U": 1.99}, "with_spin_orbit": {"sizes_of_spin_moments_μB": {"U": 1.86}, "net_spin_moment_μB_per_formula_unit": 1.89}, "without_it_on_the_same_k_points": {"sizes_of_spin_moments_μB": {"U": 1.99}, "net_spin_moment_μB_per_formula_unit": 2.0}, "list_of_orders": [{"order": "spins opposed in all of the U–U pairs at 7.67 Å and none at 8.84 Å", "energy_meV_per_magnetic_atom": -0.1}, {"order": "spins opposed in all of the U–U pairs at 7.67 Å and all at 8.84 Å", "energy_meV_per_magnetic_atom": -0.1}, {"order": "parallel spins", "energy_meV_per_magnetic_atom": 0}, {"order": "spins opposed in half of the U–U pairs at 7.67 Å and all at 8.84 Å", "energy_meV_per_magnetic_atom": 0.1}]}, "ground_state": {"method": "r²SCAN+rVV10", "program": "dft", "energy_above_hull_meV_per_atom": 52}, "notes_on_the_results": {"notes": ["By their coarse meshes of k-points, the list's energies can be several meV off.", "The magnetic order is undecided, since the lowest states are too close to rank with confidence. One of them has opposed spins and no net moment, and the values are for another. The spins lie 7.7 Å or more apart and hardly couple, so they would be paramagnetic at all but the lowest temperatures.", "This is the lowest state found from seven collinear starts. The list's distances and energies, per U, are from rougher runs with fewer k-points, on the structure relaxed from parallel spins. The differences below zero are too small for those runs to tell, and the lowest had no final run. The gap depends on the order: in r²SCAN+rVV10 and on the same k-points, another state, with opposed spins and no net moment, has a gap that is 0.05 eV wider. The list leaves out further states, from +0.1 up."]}}